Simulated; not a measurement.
{"formula": "Y2Pd2Pt4P", "space_group": "I4/mmm", "property": "relaxed structure and formation energy", "method": {"name": "r²SCAN", "program": "our DFT code", "known_error": "On alloys and other crystals with few anions or none in our tests, it missed measured formation enthalpies by 0.05 eV per atom and volumes by 1.5% on average. Its competing phases and elements may have used any of our builds. Put on one zero, their energies agreed within 0.13 meV per atom in nine of ten, but about one magnetic run in fifty ended in another state."}, "notes": ["A learned potential took the relaxation's first steps, and DFT finished it. No distortion of lower symmetry was looked for, except any that an order of spins or orbitals brings, so the crystal may be unstable against one.", "The values with spin–orbit coupling rest on a further run, with no atom moved. All the others leave it out. In our tests on six compounds, our DFT code and VASP differed by 0.01 eV per atom on average in the coupling's effect on the formation energy.", "The hull is built from a list of measured and predicted phases of these elements, in the same method. Most of those were relaxed by a learned potential and then loosely by DFT, which in a few left the potential's cell as it was.", "In our tests the cohesive energies of 22 transition metals missed by 0.4 eV per atom on average, and a compound carries its elements' errors in proportion.", "The states at the Fermi level are averaged over about 0.1 eV.", "Our list of phases has no other structure of this formula, so none was compared."], "values": {"formation_energy_eV_per_atom": -0.985, "energy_above_hull_meV_per_atom": 69, "cohesive_energy_eV_per_atom": 5.71, "band_gap_eV": 0.0, "states_at_fermi_level_per_eV_per_atom": 0.43, "unenhanced_sommerfeld_coefficient_mJ_per_K2_per_mol_of_atoms": 1.02, "density_g_per_cm3": 12.58, "volume_Å3_per_atom": 17.63, "magnetic_order": "none", "formation_energy_with_spin_orbit_eV_per_atom": -0.951, "band_gap_with_spin_orbit_eV": 0.0, "states_at_fermi_level_with_spin_orbit_per_eV_per_atom": 0.44, "dimensions_of_bonding": 3, "is_polar": false, "nearest_neighbours_Å": {"Pt–P": 2.29, "Pd–P": 2.3, "Y–Pt": 3.04}, "neighbours": {"Y": "8 Pt at 3.04 Å and 4 Pd at 3.05 Å [cuboctahedron]", "Pd": "1 P at 2.30 Å, 4 Pt at 2.82 Å and 4 Y at 3.05 Å", "Pt": "1 P at 2.29 Å, 2 Pd at 2.82 Å, 2 Pt at 2.85 Å and 4 Y at 3.04 Å", "P": "4 Pt at 2.29 Å and 2 Pd at 2.30 Å [PPt₄Pd₂ octahedron]"}, "shortest_distances_of_other_pairs_Å": {"Pd–Pd": 3.94}, "lowest_mixture_of_other_formulas": [{"formula": "Y2Pt6P", "space_group": "R-3m", "share_of_atoms": 0.649, "formation_energy_eV_per_atom": -1.104, "structure_is_by_analogy": true}, {"formula": "Y4Pd12P", "space_group": "Im-3m", "share_of_atoms": 0.256, "formation_energy_eV_per_atom": -0.929, "structure_is_from": "Alexandria"}, {"formula": "Y3Pd20P6", "space_group": "Fm-3m", "share_of_atoms": 0.06, "formation_energy_eV_per_atom": -0.766, "structure_is_by_analogy": true}, {"formula": "YPtP", "space_group": "P-6m2", "share_of_atoms": 0.034, "formation_energy_eV_per_atom": -1.518, "structure_is_from": "the Materials Project"}], "energy_above_that_mixture_meV_per_atom": 69}, "structure": {"cell": {"a": 6.093, "c": 8.551}, "sites": [["Y", "4d", 0, 0.5, 0.25], ["Pd", "4e", 0, 0, 0.2694], ["Pt", "8h", 0.2659, 0.2659, 0], ["P", "2a", 0, 0, 0]], "relaxed_in": "r²SCAN", "before_relaxation": {"source": "a calculated one from the Alexandria database", "space_group": "I4/mmm", "cell": {"a": 6.143, "c": 8.587}, "sites": [["Y", "4d", 0, 0.5, 0.25], ["Pd", "4e", 0, 0, 0.2697], ["Pt", "8h", 0.2655, 0.2655, 0], ["P", "2a", 0, 0, 0]]}}, "notes_on_the_results": {"notes": ["The formation energy is relative to hcp Y (ferromagnetic in r²SCAN, unlike the real metal; the moments lower that metal by about 40 meV per Y atom), fcc Pd (ferromagnetic in r²SCAN, unlike the real metal; the moments lower that metal by about 10 meV per Pd atom), fcc Pt and black P (measured enthalpies usually start from red P or else from white P, which lies higher).", "No lower state came from starting with parallel spins."]}, "run_times": {"relaxation_and_ground_state": ["The learned potential PET-MAD, first guess at the structure, which DFT may not use (9 atoms): 13 s on 4 vCPUs (AMD EPYC).", "Our DFT code, r²SCAN single point, 5 runs (9 atoms): from 9 s (192 k-points, spin-polarised, light settings) to 20 s (8×8×8 k-mesh) on 4 vCPUs, summing to 65 s.", "Our DFT code, r²SCAN relaxation (9 atoms, 6×6×6 k-mesh, 5 steps): 15 s on 4 vCPUs (AMD EPYC).", "Our DFT code, r²SCAN relaxation (9 atoms, 8×8×8 k-mesh, 5 steps): 12 s on 16 vCPUs (AMD EPYC).", "Our DFT code, r²SCAN single point with band energies (9 atoms, 7×7×7 k-mesh, bands at 145 k-points): 12 s on 16 vCPUs (AMD EPYC).", "Our DFT code, r²SCAN single point with density of states (9 atoms, 5×5×5 k-mesh, 10×10×10 k-mesh for the density of states): 11 s on 4 vCPUs (AMD EPYC).", "Our DFT code, r²SCAN+SOC single point with density of states (9 atoms, 5×5×5 k-mesh, 10×10×10 k-mesh for the density of states): 25 s on 16 vCPUs (Intel Xeon).", "Together these used 20 vCPU-minutes."]}}